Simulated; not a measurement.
{"formula": "In3GaP4", "space_group": "P-43m", "property": "point defect", "of": {"defect": "O on P's site"}, "method": {"name": "r²SCAN supercell at one k-point, searched from several starting structures in PBEsol, corrected for its size, and set against HSE06's band edges", "program": "VASP 6.6.1, with our DFT code for the band edges and the permittivity, and pydefect 0.10.1 for the correction", "known_error": "Twenty donors' levels were 0.15 eV from measured ones on average, but the seven deeper than 0.1 eV were 0.4 off and the worst 1.4; formation energies were 0.5 eV off for Schottky and Frenkel pairs, nearly all in halides, and a like calculation of neutral oxygen vacancies was 0.8 eV off."}, "notes": ["O₂ is taken as no richer than at 1000 K and 1 bar, and all else is at 0 K.", "The remaining notes are on the crystal's structure and ground state.", "The gap in r²SCAN is typically 20 to 30% too narrow, by our tests."], "caution": "Some of these results are doubtful; see the notes after them.", "structure": {"cell": {"a": 5.792}, "sites": [["In", "3c", 0, 0.5, 0.5], ["Ga", "1a", 0, 0, 0], ["P", "4e", 0.2388, 0.2388, 0.2388]], "relaxed_in": "r²SCAN", "starting_structure": "a calculated one from the Alexandria database"}, "values": {"host_band_gap_eV": 1.57, "stable_charges": [1, 0, -1], "transition_levels": [{"charges": "+1/0", "above_valence_band_eV": 1.2, "below_conduction_band_eV": 0.37}, {"charges": "0/-1", "above_valence_band_eV": 1.26, "below_conduction_band_eV": 0.31}], "formation_energy_with_fermi_level_at_valence_band_top_eV": {"+1": 0.84, "0": 2.04, "-1": 3.3, "-2": 5.54}, "formation_energy_with_fermi_level_in_mid_gap_eV": 1.63, "growth_for_these_energies": {"favours_the_defect": "most", "chemical_potentials_from_elements_at_0_K_eV": {"O": -3.28, "P": -0.76}, "in_equilibrium_with": ["the phases into which the crystal would decompose, in its place", "elemental In", "solid InP from the Materials Project", "solid Ga₂O₃ from the Materials Project"]}, "unpaired_electrons": {"+1": 0, "0": 1, "-1": 0}, "capture_of_a_carrier": {"charge_before": 0, "captures": "hole", "zero_phonon_line_eV": 1.2, "relaxation_energy_eV": 0.24, "mean_phonon_energy_meV": 28, "huang_rhys_factor": 8.4, "classical_barrier_to_nonradiative_capture_eV": 0.97, "emission_peak_if_radiative_eV": 0.96, "emission_width_at_300_K_eV": 0.27}}, "ground_state": {"method": "r²SCAN", "program": "our DFT code", "energy_above_hull_meV_per_atom": 19, "magnetic_order": "none"}, "notes_on_the_results": {"notes": ["Charges from +1 to −3 were calculated, in a supercell of 48 atoms whose images lie 10.0 Å apart. There, at one mean-value k-point, away from Γ, VASP relaxed 18 defect structures with PBEsol, and then, with r²SCAN, the best at each charge that the defect held. A relaxation stops, often at its first step in the second functional, once it is predicted to gain under 4 meV more in the first or 8 meV in the second, and that gain is counted. One that runs out of steps may have up to 50 meV left. The size correction (after Kumagai and Oba) uses a static permittivity of 12.5.", "Aligned by the mean electrostatic potential, HSE06's valence-band top lies 0.24 eV below r²SCAN's, and its conduction-band bottom 0.11 eV above r²SCAN's, whose gap is 1.22 eV with the supercell's settings. Unless it is said below, a deep level stays put while those edges move, so its depth changes by that edge's shift.", "At a charge of +1, it has 1 Ga at 2.11 Å and 3 In at 2.37 Å, where P had 1 Ga at 2.40 Å and 3 In at 2.55 Å. At a charge of 0, with one unpaired electron and 49% of the atoms' spin on three In, one O and one Ga, it has 1 Ga at 2.04 Å and 3 In at 2.33 Å, where P had 1 Ga at 2.40 Å and 3 In at 2.55 Å. At a charge of −1, it has 1 Ga at 1.93 Å and 3 In at 2.29 to 2.40 Å, where P had 1 Ga at 2.40 Å and 3 In at 2.55 Å, and lies 0.5 Å off the site.", "These energies put the crystal 19 meV per atom above its competing phases of other formulas, which is within the functional's error, so it is taken as level with them, which narrows the chemical potentials' range or fixes them.", "At a charge of 0 the defect can capture a hole from the valence-band top, which frees 1.20 eV. The atoms then move, by 2.4 amu^½ Å in mass-weighted distance, and give 0.24 eV to phonons, so the emission peaks at 0.96 eV. Of that relaxation, 0.05 eV is the correction for the cell's size, mostly for the ions' polarisation beyond it. The motion and its forces are only those within the cell. By the forces that set off that motion, the phonons' mean energy is 28 meV, and so the Huang–Rhys factor is 8.4. That makes the band 0.19 eV wide at half its height in the cold, and 0.27 eV at 300 K. The two states' parabolas cross 0.97 eV up, which is the classical barrier to capture without light. Any error in HSE06's gap passes into these energies. Stiff modes rule the phonons' mean energy, so the Huang–Rhys factor is a lower bound. In our tests in GaN, this method's emission peaks were 0.15 to 0.9 eV too low.", "With the Fermi level at the valence-band top, the formation energy is 8.00 eV at a charge of −3. By these runs that charge is never stable, and in a larger cell the defect may not keep it.", "The charge 0 is stable by only 0.03 eV, which is within this method's error, so it may not be stable at all. Only the nearest neighbours are listed, so longer bonds may be left out."]}, "run_times": {"this_property": ["Our DFT code, r²SCAN single point (8 atoms, 54 k-points): 4 s on 4 vCPUs (Intel Xeon 6975P-C).", "Our DFT code, HSE06 single point with band energies (8 atoms, 5×5×5 k-mesh, bands at 2 k-points): 37 s on 16 vCPUs (AMD EPYC).", "Our DFT code, r²SCAN single point with band energies (8 atoms, 5×5×5 k-mesh, bands at 4 k-points): 7 s on 4 vCPUs (AMD EPYC).", "Our DFT code, r²SCAN DFPT Γ-point phonons, permittivity and Born charges with their ground state (8 atoms, 108 k-points, 500-point k-mesh for the density and further k-points of its own for the field's response): 28 s on 16 vCPUs (AMD EPYC).", "pydefect, finite-size charge corrections, 21 runs: 2 to 3 s each on 4 vCPUs (AMD EPYC), summing to 44 s.", "Its runs, timed or not, include those on the perfect crystal, and any on an element, but not those behind its hull of competing phases."]}}